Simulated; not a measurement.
{"formula": "Rb2KHoF6", "space_group": "P2_1/c", "property": "band gap under pressure", "method": {"name": "r²SCAN, from cells of slightly less and more volume with the shape and atoms relaxed, at 0 K", "program": "our DFT code", "known_error": "In our tests of r²SCAN on nine mostly stiff crystals without moments, the gap's dE/d ln V was on average 1.0 eV from the measured one and its dE/dP 7 meV per GPa, though a soft crystal's error per GPa can be many times that; none of those tests used our PAW files with 4f in the core."}, "notes": ["With 4f held in the core, the band edges are those of the other electrons, and the real crystal may have a 4f level between them.", "The remaining notes are on the crystal's structure and ground state.", "Ho is calculated as trivalent, with its 4f electrons held in the core, so their moment and levels are left out. Its PAW file is pslibrary's, regenerated with an added f projector that was set by agreement with VASP.", "The gap in r²SCAN is usually too narrow, but the 4f levels that are left out, above all Pr's and Tb's, can really lie inside a wide gap, and make the real one narrower still."], "values": {"gap_slope_with_pressure_meV_per_GPa": 136, "gap_slope_with_log_volume_eV": -4.74, "least_direct_gap_slope_with_log_volume_eV": -4.87, "hydrostatic_bulk_modulus_GPa": 35.0}, "structure": {"cell": {"a": 6.458, "b": 6.621, "c": 11.185, "beta": 124.97}, "sites": [["Rb", "4e", 0.2357, 0.0447, 0.7485], ["K", "2a", 0, 0, 0], ["Ho", "2d", 0.5, 0, 0.5], ["F", "4e", 0.1911, 0.1859, 0.4591], ["F", "4e", 0.2656, 0.7356, 0.4471], ["F", "4e", 0.3628, 0.0358, 0.2743]], "relaxed_in": "r²SCAN", "starting_structure": "a calculated one from the Open Quantum Materials Database"}, "ground_state": {"method": "r²SCAN", "program": "our DFT code", "energy_above_hull_meV_per_atom": 0, "band_gap_eV": 7.33, "magnetic_order_without_4f_moments": "none"}, "notes_on_the_results": {"notes": ["With 2% less and more volume (steps of 0.02 in ln V), and the shape and atoms relaxed, the pressure changes by +0.74 and −0.66 GPa, which is a bulk modulus of 35.0 GPa. Each 1% of volume changes a by 0.33%, b by 0.32% and c by 0.38%, and the angles too.", "The r²SCAN gap changes by +95 meV when squeezed and by −94 meV when stretched, so dE/d ln V is −4.74 eV and dE/dP is 135.6 meV per GPa.", "The least direct gap changes by +98 meV when squeezed and by −97 meV when stretched, so its dE/d ln V is −4.87 eV and its dE/dP is 139.4 meV per GPa."]}, "run_times": {"this_property": ["Our DFT code, r²SCAN relaxation in a fixed cell, 7 runs (20 atoms, 96 k-points): from 14 s (1 step) to 35 s (4 steps) on 16 vCPUs (AMD EPYC), summing to 3.0 min.", "Our DFT code, r²SCAN single point with band energies, 3 runs (20 atoms, 24 k-points, bands at 50 k-points): 10 to 12 s each on 16 vCPUs (AMD EPYC), summing to 33 s.", "Together these used 56 vCPU-minutes."]}}